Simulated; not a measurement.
{"formula": "Sc(OH)I2·5H2O", "space_group": "P-1", "property": "relaxed structure and formation energy", "method": {"name": "r²SCAN+rVV10", "program": "dft", "known_error": "On molecular and organic crystals with hydrogen in our tests, none with a Hubbard U, it put 14 formation energies 0.1 eV per atom below their measured enthalpies, and made volumes 5% too small, on average. Its competing phases and elements may have used any of our builds. Put on one zero, their energies agreed within 0.13 meV per atom in nine of ten, but about one magnetic run in fifty ended in another state."}, "notes": ["The values with spin–orbit coupling rest on a further run, with no atom moved. All the others leave it out.", "The hull is built from a list of measured and predicted phases of these elements, in the same method. Most of those were relaxed by a learned potential and then loosely by DFT, which in a few left the potential's cell as it was.", "In our tests the cohesive energies of 22 transition metals missed by 0.4 eV per atom on average, and a compound carries its elements' errors in proportion.", "The formation energy leaves out zero-point energy, which matters with so much hydrogen.", "The cohesive energy is relative to free atoms, and not to free molecules.", "A label such as O1 counts that element's sites, in the structure's order.", "In a crystal of molecules, the gap in r²SCAN+rVV10 was typically 35 to 45% narrower than by G₀W₀ in our tests.", "With spin–orbit coupling a gap in r²SCAN+rVV10 is usually too narrow, so it needn't be nearer the real one than the gap without."], "caution": "Some of these results are doubtful; see the notes after them.", "values": {"formation_energy_eV_per_atom": -1.287, "energy_above_hull_meV_per_atom": 0, "cohesive_energy_eV_per_atom": 3.78, "band_gap_eV": 3.94, "gap_is_direct": false, "least_direct_gap_eV": 3.95, "density_g_per_cm3": 2.62, "volume_Å3_per_atom": 12.86, "magnetic_order": "none", "formation_energy_with_spin_orbit_eV_per_atom": -1.285, "band_gap_with_spin_orbit_eV": 3.8, "least_direct_gap_with_spin_orbit_eV": 3.81, "dimensions_of_bonding": 0, "is_polar": false, "nearest_neighbours_Å": {"O–H": 0.97, "Sc–O": 2.06, "H–I": 2.47}, "neighbours": {"Sc": "7 O at 2.06 to 2.23 Å", "O1": "1 H at 0.97 Å and 2 Sc at 2.06 and 2.08 Å (Sc–O–Sc 110°)", "O2, O3, O4, O5 and O6": "2 H at 0.97 to 0.98 Å (106 to 107° apart) and 1 Sc at 2.17 to 2.23 Å", "H1, H3, H4, H5, H6, H7, H8, H9 and H11": "1 O at 0.97 to 0.98 Å, facing 1 I at 2.51 to 2.66 Å (O–H···I 160 to 176°)", "H2 and H10": "1 O at 0.98 Å, facing 1 I at 2.47 to 2.48 Å (O–H···I 171 to 172°)", "I1": "5 H at 2.47 to 2.53 Å", "I2": "3 H (2 at 2.52 and 1 at 2.53 Å)"}, "shortest_distances_of_other_pairs_Å": {"Sc–Sc": 3.39}, "lowest_mixture_of_other_formulas": [{"formula": "ScI3·6H2O", "space_group": "P2_1/c", "share_of_atoms": 0.733, "formation_energy_eV_per_atom": -1.185, "structure_is_by_analogy": true}, {"formula": "H2O", "space_group": "R-3", "share_of_atoms": 0.15, "formation_energy_eV_per_atom": -1.067, "structure_is_from": "the Materials Project"}, {"formula": "Sc(OH)3", "space_group": "R-3", "share_of_atoms": 0.117, "formation_energy_eV_per_atom": -2.1, "structure_is_from": "the Materials Project"}], "energy_above_that_mixture_meV_per_atom": -13}, "structure": {"cell": {"a": 7.752, "b": 8.583, "c": 8.92, "alpha": 73.9, "beta": 65.57, "gamma": 76.67}, "sites": [["Sc", "2i", 0.0402, 0.1573, 0.3312], ["O", "2i", 0.0709, 0.9044, 0.4104], ["O", "2i", 0.0444, 0.92, 0.839], ["O", "2i", 0.1055, 0.3518, 0.097], ["O", "2i", 0.1221, 0.3512, 0.3972], ["O", "2i", 0.2376, 0.6862, 0.6312], ["O", "2i", 0.3458, 0.0935, 0.2079], ["H", "2i", 0.1329, 0.8296, 0.3331], ["H", "2i", 0.1185, 0.8452, 0.9029], ["H", "2i", 0.089, 0.0259, 0.8079], ["H", "2i", 0.1584, 0.4518, 0.0786], ["H", "2i", 0.1631, 0.3178, 0.9887], ["H", "2i", 0.1649, 0.3228, 0.4915], ["H", "2i", 0.2485, 0.5682, 0.6728], ["H", "2i", 0.1865, 0.4439, 0.3191], ["H", "2i", 0.3524, 0.7064, 0.5303], ["H", "2i", 0.4379, 0.1673, 0.1274], ["H", "2i", 0.4193, 0.9886, 0.2346], ["I", "2i", 0.2927, 0.687, 0.0867], ["I", "2i", 0.326, 0.2486, 0.7003]], "relaxed_in": "r²SCAN+rVV10", "before_relaxation": {"source": "a calculated one from the Materials Project", "space_group": "P-1", "cell": {"a": 8.318, "b": 8.574, "c": 9.073, "alpha": 74.62, "beta": 66.64, "gamma": 78.76}, "sites": [["Sc", "2i", 0.0457, 0.1551, 0.3319], ["O", "2i", 0.0493, 0.9029, 0.4158], ["O", "2i", 0.0687, 0.9173, 0.817], ["O", "2i", 0.1114, 0.343, 0.0928], ["O", "2i", 0.1732, 0.3267, 0.381], ["O", "2i", 0.1999, 0.6719, 0.6191], ["O", "2i", 0.3309, 0.0746, 0.1909], ["H", "2i", 0.1018, 0.826, 0.3408], ["H", "2i", 0.1205, 0.84, 0.8937], ["H", "2i", 0.1256, 0.0185, 0.7823], ["H", "2i", 0.1613, 0.445, 0.0789], ["H", "2i", 0.1689, 0.3098, 0.9859], ["H", "2i", 0.2116, 0.3061, 0.475], ["H", "2i", 0.2155, 0.556, 0.6685], ["H", "2i", 0.2206, 0.4277, 0.3043], ["H", "2i", 0.3147, 0.7001, 0.5351], ["H", "2i", 0.3443, 0.0378, 0.093], ["H", "2i", 0.4014, 0.9902, 0.2443], ["I", "2i", 0.2527, 0.6884, 0.0991], ["I", "2i", 0.3524, 0.2367, 0.6954]]}}, "notes_on_the_results": {"notes": ["DFT reaches this structure both by itself and after a learned potential has taken the relaxation's first steps. No distortion of lower symmetry was looked for, except any that an order of spins or orbitals brings, so the crystal may be unstable against one.", "The crystal's relaxation moved far from the starting structure.", "Through its 7 O, Sc shares an edge with 1 Sc. That count leaves out I.", "The strongest bonds, judged by their lengths, form separate Sc₂O₁₂H₂₂ groups and single I atoms, and the shortest contact between those is H–I at 2.47 Å. Between atoms other than H it is O–O at 3.18 Å.", "The formation energy is relative to hcp Sc (ferromagnetic in r²SCAN+rVV10, unlike the real metal; the moments lower that metal by about 40 meV per Sc atom), O₂ molecules, H₂ molecules and solid I₂.", "No moments survive from a start with parallel spins.", "The band gap is indirect, from a point near k = (0.11, 0.36, −0.2) to Γ. The least direct gap lies at Γ. Here k is in the reciprocal axes of the conventional cell."]}, "run_times": {"relaxation_and_ground_state": ["The learned potential PET-MAD, first guess at the structure, which DFT may not use (40 atoms): 22 s on 4 vCPUs (AMD EPYC).", "r²SCAN+rVV10 single point, 3 runs (40 atoms): from 6 s (12 k-points) to 16 s (3×3×3 k-mesh, spin-polarised) on 16 vCPUs (AMD EPYC), summing to 35 s.", "r²SCAN+rVV10 relaxation, 4 runs (40 atoms): from 6 s (12 k-points, 2 steps) to 40 s (3×3×3 k-mesh, 13 steps) on 16 vCPUs (AMD EPYC), summing to 96 s.", "r²SCAN+rVV10 single point with band energies, 2 runs (40 atoms, 3×3×3 k-mesh): 8 s (bands at 23 k-points) and 23 s (bands at 93 k-points) on 16 vCPUs (AMD EPYC).", "r²SCAN+rVV10+SOC single point with band energies, 2 runs (40 atoms, 12 k-points): 25 s (with a search for the band edges over many further k-points) and 26 s (bands at 14 k-points) on 16 vCPUs (AMD EPYC).", "Together these used 58 vCPU-minutes."]}}